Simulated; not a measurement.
{"formula": "Sr2La4Sb3N2", "space_group": "I4/mmm", "property": "Bader charges", "method": {"name": "r²SCAN+rVV10, with Bader's analysis of the density", "program": "our DFT code", "known_error": "In our tests on over 100 crystals, our DFT code's and VASP's mean charges of an element differed by 0.01 e in the median, and by about 0.3 e at most, in perchlorates, where our DFT code's match a calculation with all the electrons."}, "notes": ["Sites are numbered by element in the order of the structure's list, and are given only where an element's atoms differ by 0.05 e or more.", "A Bader charge is not an oxidation state: in a salt it's usually smaller, and in an alloy it also counts how the atoms share the space.", "Our own script averages the atoms' charges, and gives any maximum of the density on a bond between two like atoms of a non-metal or metalloid to those atoms.", "Electrons between the atoms, as in an electride, count as an atom's unless the density has a maximum there.", "The values leave out spin–orbit coupling."], "values": {"mean_charges_e": {"Sr": 1.43, "La": 1.56, "Sb": -1.85, "N": -1.79}, "charges_of_unlike_sites_e": {"Sb1": -1.78, "Sb2": -1.88}, "mean_basin_volumes_Å3": {"Sr": 21.6, "La": 22.9, "Sb": 51.0, "N": 18.6}}, "structure": {"cell": {"a": 4.957, "c": 26.45}, "sites": [["Sr", "4e", 0, 0, 0.3033], ["La", "8g", 0, 0.5, 0.085], ["Sb", "2a", 0, 0, 0], ["Sb", "4e", 0, 0, 0.1748], ["N", "4e", 0, 0, 0.4007]], "relaxed_in": "r²SCAN+rVV10", "starting_structure": "a calculated one from the Alexandria database"}, "ground_state": {"method": "r²SCAN+rVV10", "program": "our DFT code", "energy_above_hull_meV_per_atom": 53, "magnetic_order": "none"}, "run_times": {"this_property": ["Our DFT code, r²SCAN+rVV10 single point with Bader charges (11 atoms, 288 k-points): 49 s on 4 vCPUs (AMD EPYC)."]}}